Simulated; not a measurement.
{"formula": "RhIn6Ge2", "space_group": "P-62m", "property": "orbital make-up of the electronic states", "method": {"name": "r²SCAN, with Löwdin's projections of the states", "program": "our DFT code", "known_error": "In our tests on 61 crystals, our DFT code and VASP agreed within 0.05 eV on a centre and 1 point on a share nine times in ten, but another choice of orbitals often changes a share by 10 to 60% of itself, and typically moves a centre by 0.1 eV, or by 0.3 for an early metal's d and 0.7 for a metal's p."}, "notes": ["Our DFT code projects the states on free atoms' orbitals, made orthogonal by Löwdin's method, and our own script averages over energy, so counts and shares are approximate.", "A shell's centre is the mean energy of the middle 80% of its filled states, over all its element's atoms, and its marks are the means around their 10% and 90% points. Its count includes its share of the bonds, so a formally empty shell has one too.", "Energies are from the Fermi level, and states are counted down to −12 eV, or −17 for In 5s, In 5p, Ge 4s and Ge 4p. A shell may have gaps between its marks, so its centre is a mean and needn't be a level. Weight in a distant band can pull a mark far out, and the centre too.", "Densities of states are of both spins, and are converged to about 5%, except beside narrow peaks and in dips. Those at the Fermi level are averaged over about 0.1 eV, so beside a steep edge they take in its tail.", "The rest of the states lies in shells that aren't named, such as most elements' outer s, or in no orbital, as between the atoms. Most metals' empty p shells aren't projected on, so their neighbours' counts and shares take in part of that weight.", "These states are calculated without spin–orbit coupling, which would split In 5p."], "values": {"filled_shells": {"Rh 4d": {"electrons_per_atom": 8.5, "centre_eV": -2.51, "lower_mark_eV": -4.2, "upper_mark_eV": -1.3}, "In 5s": {"electrons_per_atom": 1.2, "centre_eV": -5.03, "lower_mark_eV": -9.1, "upper_mark_eV": -1.1}, "In 5p": {"electrons_per_atom": 1.7, "centre_eV": -4.09, "lower_mark_eV": -9.4, "upper_mark_eV": -0.8}, "Ge 4s": {"electrons_per_atom": 1.4, "centre_eV": -8.06, "lower_mark_eV": -10.6, "upper_mark_eV": -3.3}, "Ge 4p": {"electrons_per_atom": 2.8, "centre_eV": -3.06, "lower_mark_eV": -7.0, "upper_mark_eV": -0.7}}, "states_at_the_fermi_level_per_eV_per_atom": 0.32, "mean_states_per_eV_per_atom_in_ranges_from_the_fermi_level": {"−1.5 to 0 eV": 0.44, "−0.3 to 0 eV": 0.31, "0 to 0.3 eV": 0.39, "0 to 1.5 eV": 0.4}, "shares_at_the_fermi_level_percent": {"In 5p": 35, "In 5s": 24, "Ge 4p": 22, "Rh 4d": 12, "Ge 4s": 4, "the rest": 4}, "states_at_the_fermi_level_per_eV_per_atom_of_its_element": {"Rh 4d": 0.36, "In 5s": 0.11, "In 5p": 0.17, "Ge 4s": 0.056, "Ge 4p": 0.32}}, "structure": {"cell": {"a": 7.425, "c": 4.153}, "sites": [["Rh", "1a", 0, 0, 0], ["In", "3f", 0.3793, 0, 0], ["In", "3g", 0.748, 0, 0.5], ["Ge", "2d", "1/3", "2/3", 0.5]], "relaxed_in": "r²SCAN", "starting_structure": "a calculated one from the Alexandria database"}, "ground_state": {"method": "r²SCAN", "program": "our DFT code", "energy_above_hull_meV_per_atom": 103, "magnetic_order": "none"}, "notes_on_the_results": {"notes": ["Within 1.5 eV of the Fermi level the density of states, per eV and atom and averaged over about 0.1 eV, is highest (0.75) at the lower end of that range. Within 1.5 eV of the Fermi level it is lowest (0.31) at −0.20 eV."]}, "run_times": {"this_property": ["Our DFT code, r²SCAN single point with density of states (9 atoms, 324 k-points, 1,600-point k-mesh for the density of states): 19 s on 16 vCPUs (AMD EPYC)."]}}